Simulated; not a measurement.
{"material": "amorphous SiO₂/largely crystalline HfO₂ with an oxide layer of 50% Ca and 50% La", "family": "dipole layers between amorphous silica and largely crystalline hafnia", "design": {"dopant": "Ca", "codopant": "La", "share": 50}, "added_cations_1e14_per_cm2": {"Ca": 3.63, "La": 3.63}, "method": "Learned potentials made this structure. NEP89 quenched the two films, and PET-MAD relaxed them, and then, with every mass set to 25 u, melted the middle of the stack at 5000 K, held it at 3200 K for 4.5 ps, cooled it to 1400 K in 9 ps and then to 100 K, and relaxed it. r²SCAN at 500 eV (PAW, Γ point, dipole correction) then relaxed it for up to 12 steps, towards 0.12 eV/Å. Atoms tagged 0 stayed where the potentials put them, and those tagged 2 moved as one body. The undoped stacks' and crystalline oxides' values were calculated beforehand in the DFT code, with the same PAW files. A threshold shift is the vacuum step of a blank, which is the same stack with a layer of HfO₂, less this stack's.", "check_against_measurements": "This method missed its check: for six elements, differences between mean shifts were 0.32 V off, where 0.25 was allowed and predicting no change gives 0.44. That supports a large change's direction, and not its size. The other quantities are unchecked. No measured shift was compared for Ca.", "limits": "There is no silicon channel, gate metal or fixed charge, and the layer was put at the interface by hand. The potentials have no explicit long-range electrostatics. PET-MAD's energies favour large dipoles more than r²SCAN's do, so it probably exaggerates differences between layers. The slab's free faces can set its gap. The melt's height is fixed by an assumed volume for each oxide, which the added thickness mostly repeats.", "note": "This is one small glass. Its step scatters from glass to glass by 0.6 to 1.2 V, depending on the layer, so only the mean of many is a prediction. A state's shares are as the DFT code divides it among the atoms, and another division would give other shares.", "zero_of_the_shifts": "The blank only adds HfO₂ to HfO₂, which should shift nothing, yet its vacuum step lies 0.26 ± 0.05 V from that of the stack with no layer, for an unknown cause. So the zero of these shifts is unsure by about that much, and those from the blank were mostly more negative than the measured ones.", "threshold_shift_of_all_cells_V": {"mean": -0.722, "standard_error": 0.076, "cells": 127, "mean_from_the_stack_with_no_layer": -0.454}, "r2SCAN": {"vacuum_step_hafnia_less_silica_eV": -0.991, "slab_gap_eV": 3.771, "highest_filled_state_shares": {"O": 0.94, "Si": 0.0, "Hf": 0.06, "Ca": 0.0, "La": 0.0}, "lowest_empty_state_shares": {"O": 0.43, "Si": 0.0, "Hf": 0.56, "Ca": 0.0, "La": 0.0}, "threshold_shift_V": -0.684, "largest_force_left_eV_per_angstrom": 0.29, "dopants": {"Ca": {"effective_coordination_number": 4.87, "oxygen_bond_angstrom": 2.32, "share_of_its_oxygens_on_Si": 0.31, "share_of_its_oxygens_on_Hf": 0.56}, "La": {"effective_coordination_number": 4.88, "oxygen_bond_angstrom": 2.409, "share_of_its_oxygens_on_Si": 0.24, "share_of_its_oxygens_on_Hf": 0.71}}, "Si_O_Si_bridges": 44, "oxygens_on_one_Si": 8, "O_O_bonds": 0}, "structure_from_the_learned_potentials": {"cell_angstrom": [10.5, 10.5, 29.0], "elements": "O O O Si O O O Si Si Si O O O O Si O O O O O O O O O O Si Si O O O Si Si O Si O O Si O O O Si Si Si O Si O O Si O O O O O O O O Si O Si O O Si Si O Si O Si Si O Si O O O Hf O O Hf O O Hf O O O Hf O O Hf Hf Hf O O Hf Hf O O O Hf Hf O O O O O O O Hf O Hf Hf Hf O O O O O O O Hf O O Hf O O Hf O Hf O O O Hf Hf O Hf O O O O O O O O Hf Hf O O O O Ca La La La O Ca O La O Ca O O O Ca O", "tags": "100111011010110110000010100110101110001000001010011100100010110000110111221221111112122221112211212222122111121212221111221121111111212112222121111111111111111111", "positions_angstrom": [[8.857, 10.286, 11.791], [8.244, 7.063, 5.086], [1.873, 1.411, 6.906], [3.098, 4.168, 12.003], [0.114, 6.78, 11.357], [2.437, 6.33, 10.047], [1.326, 9.439, 7.175], [7.123, 5.523, 11.116], [9.744, 2.69, 9.497], [7.905, 9.722, 8.382], [8.316, 2.062, 9.891], [9.821, 8.393, 6.365], [9.736, 7.674, 13.754], [2.201, 2.883, 12.392], [4.308, 3.884, 6.295], [1.572, 0.315, 11.836], [5.857, 3.041, 9.739], [9.495, 9.501, 8.712], [7.973, 9.884, 5.171], [5.726, 4.216, 5.572], [7.394, 2.097, 5.439], [3.8, 10.243, 7.4], [0.176, 1.715, 13.438], [7.485, 3.846, 7.488], [7.382, 5.664, 9.482], [7.238, 3.66, 5.875], [0.405, 1.994, 6.655], [0.297, 2.377, 10.687], [8.159, 6.404, 11.987], [1.698, 5.361, 7.642], [4.961, 9.541, 13.017], [2.68, 9.256, 8.023], [3.521, 3.976, 10.452], [2.549, 9.671, 11.201], [7.395, 3.94, 11.553], [7.784, 0.582, 7.501], [1.443, 4.853, 6.111], [3.001, 4.612, 5.601], [4.311, 4.159, 13.052], [8.394, 4.509, 5.097], [8.338, 4.94, 8.346], [3.43, 1.327, 7.295], [1.965, 6.646, 8.581], [0.536, 7.417, 8.638], [7.349, 10.302, 11.374], [4.382, 4.26, 7.899], [9.509, 4.275, 9.286], [0.031, 8.687, 7.767], [7.431, 8.528, 7.343], [2.404, 9.628, 9.598], [4.059, 9.844, 11.672], [6.471, 9.397, 12.422], [0.649, 3.451, 6.018], [0.347, 5.81, 5.308], [7.106, 9.847, 9.79], [4.195, 2.248, 6.208], [9.213, 5.822, 5.623], [9.158, 5.789, 7.25], [7.04, 2.594, 10.717], [9.852, 1.128, 5.775], [4.625, 8.101, 13.743], [0.987, 1.855, 12.058], [8.248, 0.815, 5.947], [3.086, 7.684, 7.962], [8.273, 8.459, 5.928], [10.147, 2.132, 8.05], [1.702, 6.759, 11.39], [4.372, 3.333, 9.234], [3.798, 1.894, 8.767], [9.618, 6.473, 12.638], [2.066, 8.259, 11.911], [5.711, 6.028, 11.708], [9.244, 0.981, 21.638], [5.32, 9.817, 22.338], [7.031, 1.068, 18.171], [4.046, 2.675, 23.536], [5.519, 6.138, 22.026], [3.558, 6.034, 15.047], [9.591, 7.868, 21.305], [2.359, 4.111, 20.012], [4.909, 4.583, 17.342], [2.127, 6.262, 20.376], [10.049, 9.532, 19.582], [2.94, 7.7, 23.282], [8.784, 5.156, 16.058], [1.152, 4.351, 21.843], [5.413, 2.605, 21.996], [7.873, 0.938, 23.174], [0.482, 6.347, 21.826], [9.925, 5.836, 19.787], [2.63, 9.339, 19.544], [6.043, 9.889, 18.445], [2.699, 4.354, 23.145], [3.5, 9.655, 23.731], [9.013, 3.783, 21.356], [7.515, 6.674, 20.912], [0.081, 2.549, 22.103], [2.751, 0.846, 19.402], [6.119, 8.086, 22.827], [6.968, 5.925, 23.523], [3.906, 4.258, 21.5], [6.434, 4.323, 21.619], [2.36, 5.624, 12.377], [8.834, 9.459, 23.136], [1.245, 8.295, 22.373], [2.985, 4.75, 16.609], [5.425, 9.142, 16.719], [4.077, 8.001, 15.908], [10.175, 5.187, 17.613], [8.094, 7.559, 22.697], [3.288, 7.122, 17.597], [9.242, 2.608, 23.655], [10.399, 2.278, 16.308], [1.568, 2.684, 23.708], [1.67, 6.109, 23.587], [1.224, 0.692, 22.167], [1.686, 4.578, 18.216], [8.88, 7.616, 19.348], [6.519, 2.923, 16.325], [10.029, 7.283, 17.6], [10.331, 9.788, 21.574], [3.973, 7.728, 21.624], [3.679, 2.83, 19.231], [5.445, 2.559, 18.056], [6.257, 10.495, 23.913], [7.871, 4.668, 19.822], [7.766, 8.814, 18.183], [1.314, 2.355, 20.251], [6.502, 3.263, 19.487], [3.645, 7.458, 19.64], [6.78, 5.031, 16.412], [5.422, 9.222, 20.186], [8.006, 4.251, 23.021], [4.411, 0.731, 18.222], [6.537, 0.876, 21.609], [5.066, 6.18, 20.001], [3.283, 2.928, 15.797], [6.767, 2.69, 23.504], [9.398, 5.984, 23.033], [3.923, 0.878, 21.66], [4.124, 5.966, 23.545], [5.239, 5.979, 13.696], [2.799, 1.074, 23.306], [9.148, 3.652, 18.529], [7.684, 5.959, 18.246], [1.015, 5.158, 15.969], [6.635, 1.328, 11.648], [1.323, 6.669, 14.48], [8.396, 8.153, 15.973], [5.284, 2.453, 14.401], [9.404, 1.337, 18.089], [2.348, 8.932, 15.631], [1.209, 8.866, 17.732], [1.466, 0.682, 17.914], [1.643, 1.114, 15.659], [6.116, 6.764, 15.526], [10.144, 9.886, 13.396], [9.825, 9.826, 15.821], [10.256, 5.194, 13.321], [6.468, 4.581, 14.374], [9.719, 3.61, 14.643], [4.718, 0.26, 14.04]]}, "structure_after_r2SCAN": {"cell_angstrom": [10.5, 10.5, 29.0], "elements": "O O O Si O O O Si Si Si O O O O Si O O O O O O O O O O Si Si O O O Si Si O Si O O Si O O O Si Si Si O Si O O Si O O O O O O O O Si O Si O O Si Si O Si O Si Si O Si O O O Hf O O Hf O O Hf O O O Hf O O Hf Hf Hf O O Hf Hf O O O Hf Hf O O O O O O O Hf O Hf Hf Hf O O O O O O O Hf O O Hf O O Hf O Hf O O O Hf Hf O Hf O O O O O O O O Hf Hf O O O O Ca La La La O Ca O La O Ca O O O Ca O", "tags": "100111011010110110000010100110101110001000001010011100100010110000110111221221111112122221112211212222122111121212221111221121111111212112222121111111111111111111", "positions_angstrom": [[8.906, 10.145, 11.711], [8.244, 7.063, 5.086], [1.873, 1.411, 6.906], [3.136, 4.072, 12.018], [0.228, 6.629, 11.383], [2.482, 6.299, 10.029], [1.326, 9.439, 7.175], [7.256, 5.482, 11.1], [9.774, 2.669, 9.49], [7.905, 9.722, 8.382], [8.368, 1.985, 9.886], [9.821, 8.393, 6.365], [9.877, 7.625, 13.781], [2.061, 2.95, 12.458], [4.308, 3.884, 6.295], [1.927, 0.386, 11.777], [5.873, 2.998, 9.744], [9.495, 9.501, 8.712], [7.973, 9.884, 5.171], [5.726, 4.216, 5.572], [7.394, 2.097, 5.439], [3.8, 10.243, 7.4], [0.022, 1.525, 13.116], [7.485, 3.846, 7.488], [7.438, 5.707, 9.477], [7.238, 3.66, 5.875], [0.405, 1.994, 6.655], [0.441, 2.305, 10.532], [8.278, 6.315, 12.039], [1.698, 5.361, 7.642], [5.036, 9.264, 13.041], [2.68, 9.256, 8.023], [3.502, 3.9, 10.451], [2.686, 9.592, 11.19], [7.519, 3.89, 11.464], [7.784, 0.582, 7.501], [1.443, 4.853, 6.111], [3.001, 4.612, 5.601], [4.43, 3.891, 12.955], [8.394, 4.509, 5.097], [8.338, 4.94, 8.346], [3.43, 1.327, 7.295], [1.965, 6.646, 8.581], [0.536, 7.417, 8.638], [7.394, 10.232, 11.358], [4.382, 4.26, 7.899], [9.491, 4.25, 9.29], [0.031, 8.687, 7.767], [7.431, 8.528, 7.343], [2.467, 9.592, 9.601], [4.224, 9.563, 11.648], [6.573, 9.392, 12.516], [0.649, 3.451, 6.018], [0.347, 5.81, 5.308], [7.074, 9.822, 9.779], [4.195, 2.248, 6.208], [9.213, 5.822, 5.623], [9.158, 5.789, 7.25], [7.093, 2.548, 10.679], [9.852, 1.128, 5.775], [4.871, 7.79, 13.745], [1.041, 1.757, 11.933], [8.248, 0.815, 5.947], [3.086, 7.684, 7.962], [8.273, 8.459, 5.928], [10.147, 2.132, 8.05], [1.817, 6.701, 11.417], [4.389, 3.319, 9.232], [3.798, 1.894, 8.767], [9.753, 6.407, 12.691], [2.119, 8.221, 11.903], [5.821, 5.91, 11.671], [9.69, 0.328, 21.54], [5.767, 9.164, 22.241], [7.351, 0.541, 18.052], [4.493, 2.022, 23.438], [5.966, 5.485, 21.928], [3.827, 5.678, 14.988], [10.036, 7.216, 21.22], [2.801, 3.501, 19.905], [5.333, 4.082, 17.247], [2.598, 5.638, 20.29], [10.491, 8.843, 19.489], [3.386, 7.047, 23.185], [9.151, 4.409, 15.986], [1.598, 3.698, 21.745], [5.86, 1.951, 21.898], [8.32, 0.285, 23.076], [0.929, 5.694, 21.728], [10.398, 5.223, 19.655], [3.063, 8.734, 19.549], [6.418, 9.366, 18.371], [3.146, 3.7, 23.048], [3.947, 9.002, 23.633], [9.456, 3.146, 21.248], [7.961, 6.016, 20.821], [0.528, 1.896, 22.005], [3.175, 0.241, 19.377], [6.566, 7.433, 22.73], [7.415, 5.272, 23.426], [4.352, 3.605, 21.403], [6.881, 3.67, 21.521], [2.548, 5.593, 12.396], [9.28, 8.806, 23.039], [1.692, 7.642, 22.275], [3.403, 4.32, 16.535], [5.952, 8.568, 16.606], [4.445, 7.514, 15.896], [10.545, 4.63, 17.53], [8.541, 6.906, 22.6], [3.701, 6.527, 17.538], [9.689, 1.954, 23.558], [11.104, 1.553, 15.984], [2.015, 2.03, 23.61], [2.117, 5.456, 23.489], [1.67, 0.039, 22.07], [2.119, 3.988, 18.104], [9.294, 6.985, 19.276], [6.834, 2.364, 16.084], [10.39, 6.736, 17.445], [10.778, 9.135, 21.477], [4.42, 7.075, 21.527], [4.108, 2.213, 19.113], [5.804, 1.993, 17.862], [6.704, 9.842, 23.816], [8.301, 4.002, 19.685], [8.08, 8.224, 18.281], [1.804, 1.731, 20.19], [6.861, 2.725, 19.288], [4.155, 6.854, 19.57], [7.152, 4.424, 16.225], [5.757, 8.62, 20.068], [8.452, 3.598, 22.924], [4.716, 0.126, 17.99], [6.983, 0.223, 21.512], [5.534, 5.545, 19.89], [3.823, 2.51, 15.701], [7.214, 2.037, 23.406], [9.845, 5.331, 22.936], [4.37, 0.225, 21.562], [4.571, 5.313, 23.447], [5.45, 5.624, 13.636], [3.246, 0.421, 23.209], [9.59, 3.018, 18.385], [8.166, 5.35, 18.14], [1.408, 4.67, 15.878], [6.696, 1.293, 11.658], [1.471, 6.448, 14.61], [8.429, 7.656, 16.005], [5.656, 2.077, 14.081], [9.817, 0.685, 17.666], [2.68, 8.452, 15.754], [1.633, 8.224, 17.897], [1.856, 0.026, 17.918], [2.566, 0.503, 15.767], [6.394, 6.256, 15.459], [9.834, 9.954, 13.645], [9.357, 9.645, 15.886], [10.389, 5.158, 13.428], [6.693, 4.168, 14.208], [10.552, 3.275, 14.557], [4.608, -0.086, 14.106]]}, "run_times": ["melt and quench of 2 cells with the learned potential PET-MAD, 64 runs (162 atoms): 2,109 to 5,651 s each on 4 vCPUs (AMD EPYC, Intel Xeon).", "r²SCAN relaxation, 128 runs (162 atoms): 99 to 1,797 s each on 16 vCPUs (AMD EPYC, Intel Xeon).", "HSE06 single point, 4 runs (162 atoms): 420 to 709 s each on 16 vCPUs (AMD EPYC)."]}